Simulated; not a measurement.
{"formula": "LaNiRhSbP", "space_group": "P4/nmm", "property": "surface energy and work function", "of": {"face": "(1 0 1)", "termination": "La, with NiP at 0.93 Å beneath it as cut"}, "method": {"name": "r²SCAN on a slab", "program": "dft", "known_error": "In our r²SCAN tests, work functions were 0.2 eV too low on average and up to 0.7 (37 faces of 16 crystals), and five elements' mean surface energies within 21% of measurement; compounds' are untested."}, "notes": ["The slab has no spin, so any moment that Ni would take up at the face is left out.", "The surface stress is rough: in our test on one face of a metal, it went from 0.8 to 1.9 N/m with the mesh and the thickness.", "The cut parts a slightly buckled plane of atoms, and a face that ends in the whole plane can have very different values.", "The slab is bare and stoichiometric. A learned potential (PET-OMat) chose its cut and starting positions, from which r²SCAN relaxed it. A reconstruction may have been missed, and no other thickness was tried.", "The values leave out spin–orbit coupling."], "values": {"surface_energy_J_per_m2": 1.17, "work_function_eV": 3.09, "tensile_surface_stress_averaged_over_directions_N_per_m": 0.4, "outer_atoms_move_out_from_slab_middle_A": {"La": -0.24}}, "structure": {"origin_choice": 2, "cell": {"a": 4.363, "c": 9.882}, "sites": [["La", "2c", 0.25, 0.25, 0.2675], ["Ni", "2a", 0.75, 0.25, 0], ["Rh", "2c", 0.25, 0.25, 0.5947], ["Sb", "2c", 0.25, 0.25, 0.8681], ["P", "2b", 0.75, 0.25, 0.5]], "relaxed_in": "r²SCAN", "starting_structure": "a calculated one from the Open Quantum Materials Database", "slab": {"atoms": 30, "thickness_A": 12.0, "surface_cell": {"a": 4.36, "b": 10.8, "gamma": 90.0}}}, "ground_state": {"method": "r²SCAN", "program": "dft", "energy_above_hull_meV_per_atom": 23, "magnetic_order": "none"}, "notes_on_the_results": {"notes": ["The cut breaks 12.7 La–Ni (3.43 Å), 8.5 La–Rh (3.37 Å), 8.5 La–Sb (3.36 Å), 4.2 La–P (3.17 Å), 4.2 Ni–Sb (2.54 Å) and 4.2 Rh–P (2.37 Å) bonds per nm², besides 4.2 Ni–Ni (3.09 Å) contacts, for the two new faces together."]}, "run_times": {"this_property": ["The learned potential PET-OMat, first guess at the structure, which DFT may not use (10 atoms): 9 s on 4 vCPUs (AMD EPYC).", "The learned potential PET-OMat, screening and relaxations of candidate slabs, 4 runs (at most 112 atoms): from 41 s (1 face) to 5.8 min (13 faces) on 16 vCPUs, summing to 8.0 min.", "r²SCAN relaxation in a fixed cell, 5 runs (cell with vacuum): from 3.9 min (30 atoms, 36 k-points, 4 steps) to 22 min (40 atoms, 45 k-points, 6 steps) on 16 vCPUs, summing to 60 min.", "r²SCAN single point, 9 runs: from 33 s (10 atoms, 1,170 k-points) to 5.9 min (40 atoms, 91 k-points, cell with vacuum) on 16 vCPUs, summing to 17 min.", "Together these used 23 vCPU-hours.", "These runs were for 5 cuts of its faces together."]}}